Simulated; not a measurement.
{"formula": "Cr3B2", "space_group": "P4/mbm", "property": "shifts of the vibrations at Γ with pressure", "method": {"name": "harmonic modes at Γ, from force constants by displacements in r²SCAN, in cells with 2% less and more volume, with the shape and atoms relaxed, in the same magnetic order", "program": "The DFT code, with our own scripts for the modes and their slopes", "known_error": "In our only test on a metal, Sb, the slope was nearly twice the measured one, while in 14 insulators without moments, half of 62 measured slopes, all under 10 cm⁻¹ per GPa, were met within 0.4."}, "notes": ["A Grüneisen parameter is −d ln ν/d ln V, and a slope is that times the frequency over the bulk modulus, both at zero pressure and 0 K.", "In our tests on 20 non-magnetic metals in r²SCAN, 1.5 times the k-points along each axis changed the highest line's Grüneisen parameter by 3% or less in 18, and by 10 and 14% in the other two.", "The magnetic order lowers the symmetry, and so splits some lines. Their means are given.", "In our tests, two codes' Grüneisen parameters differed by up to 0.15 for lines above 170 cm⁻¹, and mostly by up to 0.4 for those from 90 to 150, and none under 90 was compared.", "The k-points can move a metal's low modes far: in our tests a denser mesh raised one by half in one metal, and made a large imaginary one real in another.", "The remaining notes are on the crystal's structure and ground state.", "r²SCAN puts the magnetic metals Cr, Fe and Co too low in energy beside many of their compounds, so one that has been made can seem unstable, most of all where that element is among its competing phases.", "r²SCAN can give a metal moments that are too large, or that the real one lacks, and can choose the wrong order."], "caution": "Some of these results are doubtful; see the notes after them.", "structure": {"cell": {"a": 5.561, "c": 2.874}, "sites": [["Cr", "2a", 0, 0, 0], ["Cr", "4h", 0.1766, 0.6766, 0.5], ["B", "4g", 0.3853, 0.8853, 0]], "relaxed_in": "r²SCAN", "starting_structure": "a calculated one, made by putting other elements into a structure from the Materials Project or the Crystallography Open Database and relaxing it with the learned potential PET-OMat"}, "values": {"highest_mode_slope_cm-1_per_GPa": 4.5, "highest_mode_gruneisen_parameter": 1.41, "least_gruneisen_parameter_of_modes_from_50_cm-1": null, "modes": [{"frequency_cm-1": 212, "symmetry": "B1g", "allowed_in": "Raman", "gruneisen_parameter": 0.21, "slope_cm-1_per_GPa": 0.2, "kinetic_energy_and_motion": "Cr 98%"}, {"frequency_cm-1": 238, "symmetry": "A1u", "allowed_in": "neither Raman nor infrared", "gruneisen_parameter": 0.8, "slope_cm-1_per_GPa": 0.8, "kinetic_energy_and_motion": "Cr 100%"}, {"frequency_cm-1": 254, "symmetry": "B1u", "allowed_in": "neither Raman nor infrared", "gruneisen_parameter": 0.89, "slope_cm-1_per_GPa": 0.9, "kinetic_energy_and_motion": "Cr 99%"}, {"frequency_cm-1": 257, "symmetry": "Eu", "allowed_in": "infrared", "gruneisen_parameter": 1.44, "slope_cm-1_per_GPa": 1.5, "kinetic_energy_and_motion": "Cr 95%"}, {"frequency_cm-1": 259, "symmetry": "A2u", "allowed_in": "infrared", "gruneisen_parameter": null, "slope_cm-1_per_GPa": null, "kinetic_energy_and_motion": "Cr 96%"}, {"frequency_cm-1": 260, "symmetry": "A1g", "allowed_in": "Raman", "gruneisen_parameter": 1.14, "slope_cm-1_per_GPa": 1.2, "kinetic_energy_and_motion": "Cr 97%"}, {"frequency_cm-1": 269, "symmetry": "Eg", "allowed_in": "Raman", "gruneisen_parameter": 1.35, "slope_cm-1_per_GPa": 1.5, "kinetic_energy_and_motion": "Cr 97%"}, {"frequency_cm-1": 280, "symmetry": "A2g", "allowed_in": "neither Raman nor infrared", "gruneisen_parameter": null, "slope_cm-1_per_GPa": null, "kinetic_energy_and_motion": "Cr 98%"}, {"frequency_cm-1": 287, "symmetry": "Eu", "allowed_in": "infrared", "gruneisen_parameter": 1.12, "slope_cm-1_per_GPa": 1.3, "kinetic_energy_and_motion": "Cr 99%"}, {"frequency_cm-1": 296, "symmetry": "B2g", "allowed_in": "Raman", "gruneisen_parameter": null, "slope_cm-1_per_GPa": null, "kinetic_energy_and_motion": "Cr 100%"}, {"frequency_cm-1": 313, "symmetry": "Eu", "allowed_in": "infrared", "gruneisen_parameter": 1.57, "slope_cm-1_per_GPa": 2.0, "kinetic_energy_and_motion": "Cr 96%"}, {"frequency_cm-1": 551, "symmetry": "Eg", "allowed_in": "Raman", "gruneisen_parameter": 1.3, "slope_cm-1_per_GPa": 2.9, "kinetic_energy_and_motion": "B 97%; turns B₂ groups"}, {"frequency_cm-1": 552, "symmetry": "B1u", "allowed_in": "neither Raman nor infrared", "gruneisen_parameter": 1.64, "slope_cm-1_per_GPa": 3.7, "kinetic_energy_and_motion": "B 99%; shifts B₂ groups"}, {"frequency_cm-1": 553, "symmetry": "A2u", "allowed_in": "infrared", "gruneisen_parameter": 1.63, "slope_cm-1_per_GPa": 3.7, "kinetic_energy_and_motion": "B 84%, Cr 16%; shifts B₂ groups"}, {"frequency_cm-1": 565, "symmetry": "Eu", "allowed_in": "infrared", "gruneisen_parameter": 1.64, "slope_cm-1_per_GPa": 3.8, "kinetic_energy_and_motion": "B 87%; shifts B₂ groups"}, {"frequency_cm-1": 589, "symmetry": "A2g", "allowed_in": "neither Raman nor infrared", "gruneisen_parameter": 1.45, "slope_cm-1_per_GPa": 3.5, "kinetic_energy_and_motion": "B 98%; turns B₂ groups"}, {"frequency_cm-1": 609, "symmetry": "B1g", "allowed_in": "Raman", "gruneisen_parameter": 1.49, "slope_cm-1_per_GPa": 3.7, "kinetic_energy_and_motion": "B 98%; turns B₂ groups"}, {"frequency_cm-1": 635, "symmetry": "Eu", "allowed_in": "infrared", "gruneisen_parameter": 1.81, "slope_cm-1_per_GPa": 4.7, "kinetic_energy_and_motion": "B 90%; shifts B₂ groups"}, {"frequency_cm-1": 713, "symmetry": "A1g", "allowed_in": "Raman", "gruneisen_parameter": 1.36, "slope_cm-1_per_GPa": 3.9, "kinetic_energy_and_motion": "B 97%; stretches B–B"}, {"frequency_cm-1": 781, "symmetry": "B2g", "allowed_in": "Raman", "gruneisen_parameter": 1.41, "slope_cm-1_per_GPa": 4.5, "kinetic_energy_and_motion": "B 100%; stretches B–B"}], "bulk_modulus_GPa": 246, "percent_change_of_axes_for_1_percent_of_volume": {"a": 0.34, "c": 0.31}}, "ground_state": {"method": "r²SCAN", "program": "dft", "energy_above_hull_meV_per_atom": 34, "magnetic_order": "ferrimagnetic"}, "notes_on_the_results": {"notes": ["The lines at 259, 280 and 296 cm⁻¹ move too unevenly on the two sides to have a single slope. Squeezing and stretching give Grüneisen parameters of −0.44 and 0.14 at 259 cm⁻¹; 0.53 and 1.08 at 280 cm⁻¹; 1.58 and 0.39 at 296 cm⁻¹. Any other figure for such a line is the mean of the two sides', and counts as no value.", "If it's really a metal, free electrons largely hide the infrared lines.", "A separate calculation of its harmonic spectrum, by frozen waves, found no imaginary mode at its own wavevectors.", "The remaining notes are on the crystal's structure and ground state.", "In its magnetic order, a distortion shifts atoms by up to 0.01 Å, which is averaged out in the structure that is given."]}, "run_times": {"this_property": ["r²SCAN relaxation in a fixed cell, 6 runs (20 atoms, 500 k-points, spin-polarised): from 54 s (2 steps) to 1.8 min (5 steps) on 16 vCPUs (AMD EPYC), summing to 7.8 min.", "r²SCAN finite-difference Γ-point phonons with their ground state, 3 runs (20 atoms, 500 k-points, spin-polarised): 34 to 82 min each on 16 vCPUs, summing to 2.6 h.", "Together these used 44 vCPU-hours."]}}